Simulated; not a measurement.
{"formula": "KEuMo2O8", "space_group": "P-1", "property": "Mössbauer parameters", "of": {"nucleus": "151Eu"}, "method": {"name": "r²SCAN", "program": "dft", "known_error": "In our tests its isomer shifts missed 26 measured ones by 1.3 mm/s on average, of a range of 14."}, "notes": ["The parameters are for atoms at rest. Velocities are for the γ ray of 21.54 keV. The coupling is eQVzz, for the ground level's tabulated quadrupole moment Q of +903 mb (Stone, IAEA, INDC(NDS)-0833, 2021).", "The isomer shift is against EuF₃, from the density at the nucleus by a straight line that is fitted to the measured shifts of 26 sites. It spreads the shifts of Eu(II) about half as widely again as they are measured. For Eu(III) it has held only in oxides and a fluoride. Beside Cl and Br, r²SCAN left that ion partly divalent, and its shift 4 mm/s too low. We haven't compared this nucleus's calculated couplings with measured ones.", "Spin–orbit coupling is left out, which can move the gradients at and beside Eu. In our tests it moved some heavy elements' by next to nothing, and Bi's in Bi₂Se₃ by over half.", "The gradients are those of the magnetic state, whose order, uneven filling of the orbitals or slight distortion can give a site a gradient or an asymmetry that the structure's symmetry forbids.", "The line was fitted to shifts from −13.6 to +0.8 mm/s, so one outside that range may be further off.", "The remaining notes are on the crystal's structure and ground state.", "r²SCAN puts Eu's filled 4f levels too high, which narrows the gap of a compound of divalent Eu or closes it, and its volume can be 5% too small. It also binds trivalent Eu too weakly, by about 0.6 eV for each Eu atom beyond its usual error, in our test against measurement.", "Beside the open 4f shell of trivalent Ce, Eu or Yb, the gap in r²SCAN usually opens at the 4f levels, and was 4 to 8 times too narrow in our tests on five oxides.", "r²SCAN can choose the wrong magnetic order, or give one to a crystal that really has none."], "caution": "The crystal's structure or ground state is in some doubt; see the notes after the results.", "structure": {"cell": {"a": 5.313, "b": 6.917, "c": 10.684, "alpha": 75.92, "beta": 76.66, "gamma": 67.43}, "sites": [["K", "2i", 0.1175, 0.1941, 0.0555], ["Eu", "2i", 0.1217, 0.6858, 0.5629], ["Mo", "2i", 0.3641, 0.5619, 0.2156], ["Mo", "2i", 0.3862, 0.0699, 0.671], ["O", "2i", 0.1163, 0.5626, 0.3702], ["O", "2i", 0.1697, 0.0885, 0.8177], ["O", "2i", 0.2076, 0.014, 0.5657], ["O", "2i", 0.2501, 0.5025, 0.096], ["O", "2i", 0.303, 0.1432, 0.3039], ["O", "2i", 0.3052, 0.6295, 0.7528], ["O", "2i", 0.4108, 0.8039, 0.1542], ["O", "2i", 0.4584, 0.3125, 0.5887]], "relaxed_in": "r²SCAN", "starting_structure": "a calculated one from the Materials Project"}, "values": {"sites": {"Eu": {"isomer_shift_mm_per_s": 1.3, "quadrupole_coupling_mm_per_s": null}}}, "ground_state": {"method": "r²SCAN", "program": "dft", "energy_above_hull_meV_per_atom": 0, "magnetic_order": "ferromagnetic", "kind_of_order_is_decided_in_this_method": false}, "notes_on_the_results": {"notes": ["At Eu the calculation gives a quadrupole coupling eQVzz of −5.72 mm/s, from Vzz = −4.56 at 43° to its shortest bond (to O) and η = 0.71, with Vzz in 10²¹ V/m².", "No quadrupole coupling is given as a value, since the f shell isn't half full, and this calculation can't be relied on for which of its orbitals are filled.", "No hyperfine field is given, since in our tests at Eu and Gd its contact part was 3 to 8 times the whole measured field.", "The remaining notes are on the crystal's structure and ground state.", "Its Eu has a moment of about 6 μB, which marks it as trivalent, or nearly so. The real trivalent ion has no moment in its ground state, since its orbital moment, which is left out here, cancels its spin. r²SCAN also puts its one empty majority-spin 4f level at or just above the Fermi level, which closes any real gap or makes it far too narrow.", "The magnetic order is undecided, since the lowest states are too close to rank with confidence."]}, "run_times": {"this_property": ["r²SCAN single point with electric field gradients (24 atoms, 140 k-points, spin-polarised): 2.2 min on 16 vCPUs (AMD EPYC)."]}}